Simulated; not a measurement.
{"material": "NiAl(110) on NbB(010) (CrB structure)", "family": "metal films on borides", "design": {"metal": "NiAl(110)", "substrate": "NbB(010)"}, "interface": "NiAl(110) on NbB(010) (CrB structure)", "metal_structure": "caesium chloride", "model": "A clean film on a clean face, at 0 K. It is strained to a common cell with at least six of its atoms to a layer, and never to a smaller one or a multiple of that, even where the two lattices match, so it usually meets the face at many different sites. The work of adhesion is the work to part them, or twice the metal's surface energy if that is less. The contact angle follows from it by the Young–Dupré equation.", "method": "r²SCAN+rVV10 with PAW at 450 eV, in the DFT code. The learned potential PET-MAD searched for the face's reconstruction and the film's placing, and DFT relaxed the lowest that it found, with the ceramic's lower half held and the film's outer layers rigid. There is no dipole correction. Each material's crystal and surface energy, and an insulator's band edges, were calculated once beforehand, and aren't among this design's timed runs.", "check_against_measurements": {"summary": "The work of adhesion was compared with published wetting, mostly read at second hand (Samsonov 1973, Passerone 2006 and 2007, and others). Nearly all is of liquid drops, whose works were divided by 0.78, the median ratio of the liquids' measured tensions to the calculated surface energies. On 18 pairs, changes were 1.21 J/m² off, against 1.36 for predicting none. All 18 were calculated to wet fully, though 13 were measured at over 90°, perhaps on oxidised faces. Each value is then twice the metal's surface energy, whatever the substrate. With one disputed pair, Cu on TiB₂, the method is no better than predicting no change. The height is unchecked. Those pairs are all on TiB₂, ZrB₂ and HfB₂, so the other borides are unchecked, as are films of Sb, Bi and compounds.", "properties": {"work of adhesion": {"bar": "missed, with an error in a change of 1.21 J/m² where at most 0.45 was allowed, and 55% of signs right where 80% were needed", "least_change_taken_as_resolved": "1.3 J/m²"}}}, "warnings": ["The film is perfectly ordered, and none of its elements is let gather at a face. Its contact angle is only formal."], "work_of_adhesion_J_per_m2": 3.8, "work_to_part_J_per_m2": 3.8, "work_to_part_before_sides_relax_J_per_m2": 4.68, "work_to_part_by_PET_MAD_J_per_m2": 3.2, "given_back_as_sides_relax_J_per_m2": {"film": 0.77, "ceramic": 0.1}, "contact_angle_degrees": 25, "metal_surface_energy_J_per_m2": 2.0, "ceramic_surface_energy_mean_of_both_faces_J_per_m2": 3.72, "first_layer_above_highest_ceramic_atom_angstrom": 2.13, "first_layer_to_nearest_ceramic_atom": {"Al–Nb": {"least_angstrom": 2.63, "mean_angstrom": 2.77, "film_atoms": 8, "film_atoms_near_the_least": 8, "near_means_within_angstrom": 0.35}, "Al–B": {"least_angstrom": 2.88, "mean_angstrom": 3.46, "film_atoms": 8, "film_atoms_near_the_least": 3, "near_means_within_angstrom": 0.35}, "Ni–Nb": {"least_angstrom": 2.5, "mean_angstrom": 2.59, "film_atoms": 8, "film_atoms_near_the_least": 8, "near_means_within_angstrom": 0.35}, "Ni–B": {"least_angstrom": 2.17, "mean_angstrom": 3.16, "film_atoms": 8, "film_atoms_near_the_least": 1, "near_means_within_angstrom": 0.35}}, "in_the_top_angstrom_of_a_cell_of_the_bare_face": "1 Nb and 1 B", "area_angstrom2": 93.7, "film_principal_strains": [0.0169, -0.0019], "angle_as_laid_between_film_shortest_in_plane_bond_and_face_shortest_repeat_degrees": 19.1, "k_mesh": [3, 3, 1], "crystals": ["NbB is indexed in Cmcm, with a = 3.293 Å, b = 8.729 Å, c = 3.163 Å, as DFT relaxed it. It started from the Crystallography Open Database's entry 1511254, which PET-MAD relaxed first.", "NiAl is indexed in Pm-3m, with a = 2.857 Å, as DFT relaxed it. It started from the Crystallography Open Database's entry 9008802, which PET-MAD relaxed first."], "structure_relaxed_by_PET_MAD": {"cell_angstrom": [[-9.879, 0.0, 0.0], [3.293, -9.489, 0.0], [0.0, 0.0, 26.312]], "elements": ["Nb", "Nb", "Nb", "Nb", "Nb", "Nb", "Nb", "Nb", "Nb", "B", "B", "B", "B", "B", "B", "B", "B", "B", "B", "B", "B", "B", "B", "B", "B", "B", "B", "Nb", "Nb", "Nb", "Nb", "Nb", "Nb", "Nb", "Nb", "Nb", "Nb", "Nb", "Nb", "Nb", "Nb", "Nb", "Nb", "Nb", "Nb", "B", "B", "B", "B", "B", "B", "B", "B", "B", "B", "B", "B", "B", "B", "B", "B", "B", "B", "Nb", "Nb", "Nb", "Nb", "Nb", "Nb", "Nb", "Nb", "Nb", "Al", "Al", "Al", "Al", "Al", "Al", "Al", "Al", "Ni", "Ni", "Ni", "Ni", "Ni", "Ni", "Ni", "Ni", "Al", "Al", "Al", "Al", "Al", "Al", "Al", "Al", "Ni", "Ni", "Ni", "Ni", "Ni", "Ni", "Ni", "Ni", "Al", "Al", "Al", "Al", "Al", "Al", "Al", "Al", "Ni", "Ni", "Ni", "Ni", "Ni", "Ni", "Ni", "Ni", "Al", "Al", "Al", "Al", "Al", "Al", "Al", "Al", "Ni", "Ni", "Ni", "Ni", "Ni", "Ni", "Ni", "Ni"], "positions_angstrom": [[0.0, -3.955, 5.5], [-3.293, -3.955, 5.5], [-6.586, -3.955, 5.5], [0.0, -0.792, 5.5], [-3.293, -0.792, 5.5], [-6.586, -0.792, 5.5], [-6.586, -7.118, 5.5], [0.0, -7.118, 5.5], [-3.293, -7.118, 5.5], [-1.647, -5.536, 6.255], [-4.94, -5.536, 6.255], [1.646, -5.536, 6.255], [-1.647, -2.373, 6.255], [-4.94, -2.373, 6.255], [-8.233, -2.373, 6.255], [1.646, -8.698, 6.255], [-1.647, -8.698, 6.255], [-4.94, -8.698, 6.255], [-1.646, -3.954, 7.205], [-4.939, -3.954, 7.205], [-8.232, -3.954, 7.205], [-1.646, -0.791, 7.205], [-4.939, -0.791, 7.205], [-8.232, -0.791, 7.205], [1.647, -7.117, 7.205], [-1.646, -7.117, 7.205], [-4.939, -7.117, 7.205], [-0.0, -5.535, 7.985], [-3.293, -5.535, 7.985], [-6.586, -5.535, 7.985], [-0.0, -2.372, 7.985], [-3.293, -2.372, 7.985], [-6.586, -2.372, 7.985], [-6.586, -8.698, 7.985], [0.0, -8.698, 7.985], [-3.293, -8.698, 7.985], [-1.649, -3.957, 9.846], [-4.933, -3.964, 9.848], [-8.23, -3.955, 9.834], [-1.652, -0.778, 9.813], [-4.945, -0.787, 9.823], [-8.227, -0.793, 9.806], [1.656, -7.115, 9.82], [-1.652, -7.109, 9.834], [-4.935, -7.112, 9.847], [0.026, -5.537, 10.612], [-3.299, -5.538, 10.681], [-6.59, -5.542, 10.649], [0.006, -2.367, 10.593], [-3.289, -2.363, 10.604], [-6.601, -2.377, 10.602], [-6.576, -8.694, 10.595], [-0.007, -8.695, 10.605], [-3.298, -8.696, 10.61], [0.008, -3.941, 11.548], [-3.283, -3.956, 11.615], [-6.589, -3.958, 11.55], [0.013, -0.786, 11.497], [-3.306, -0.77, 11.556], [-6.599, -0.796, 11.537], [-6.588, -7.127, 11.549], [0.015, -7.132, 11.522], [-3.293, -7.117, 11.585], [-1.55, -5.561, 12.412], [-4.968, -5.543, 12.5], [1.614, -5.552, 12.458], [-1.653, -2.294, 12.363], [-4.956, -2.33, 12.337], [-8.235, -2.349, 12.428], [1.671, -8.744, 12.373], [-1.669, -8.701, 12.401], [-4.948, -8.758, 12.395], [-3.498, -7.84, 14.61], [-8.498, -7.763, 14.834], [-5.206, -10.246, 14.77], [-1.93, -12.71, 14.844], [-10.073, -10.358, 14.405], [-6.95, -12.688, 14.626], [-6.833, -5.493, 14.83], [-11.817, -5.524, 15.011], [-4.4, -5.622, 14.974], [-9.37, -5.452, 14.866], [-6.031, -7.829, 14.663], [-2.794, -10.317, 14.404], [-10.924, -7.844, 14.734], [-7.622, -10.163, 14.683], [-4.427, -12.689, 14.783], [-9.718, -13.297, 13.755], [-5.244, -6.759, 16.823], [-10.158, -6.726, 16.825], [-6.861, -9.068, 16.753], [-3.566, -11.428, 16.73], [-11.809, -9.111, 16.66], [-8.525, -11.454, 16.668], [-5.205, -13.804, 16.81], [-10.127, -13.774, 16.782], [-12.667, -6.761, 16.836], [-7.681, -6.707, 16.829], [-4.364, -9.094, 16.787], [-10.967, -11.414, 16.804], [-9.369, -9.134, 16.709], [-6.081, -11.439, 16.738], [-2.74, -13.792, 16.832], [-7.63, -13.792, 16.858], [-3.566, -7.894, 18.792], [-8.506, -7.894, 18.792], [-5.213, -10.266, 18.792], [-1.92, -12.638, 18.792], [-10.153, -10.266, 18.792], [-6.86, -12.638, 18.792], [-6.86, -5.522, 18.792], [-11.799, -5.522, 18.792], [-4.39, -5.522, 18.792], [-9.329, -5.522, 18.792], [-6.036, -7.894, 18.792], [-2.743, -10.266, 18.792], [-10.976, -7.894, 18.792], [-7.683, -10.266, 18.792], [-4.39, -12.638, 18.792], [-9.329, -12.638, 18.792], [-5.213, -6.708, 20.812], [-10.153, -6.708, 20.812], [-6.86, -9.08, 20.812], [-3.566, -11.452, 20.812], [-11.799, -9.08, 20.812], [-8.506, -11.452, 20.812], [-5.213, -13.825, 20.812], [-10.153, -13.825, 20.812], [-12.622, -6.708, 20.812], [-7.683, -6.708, 20.812], [-4.39, -9.08, 20.812], [-10.976, -11.452, 20.812], [-9.329, -9.08, 20.812], [-6.036, -11.452, 20.812], [-2.743, -13.825, 20.812], [-7.683, -13.825, 20.812]]}, "structure_relaxed_by_DFT": {"cell_angstrom": [[-9.879, 0.0, 0.0], [3.293, -9.489, 0.0], [0.0, 0.0, 26.312]], "elements": ["Nb", "Nb", "Nb", "Nb", "Nb", "Nb", "Nb", "Nb", "Nb", "B", "B", "B", "B", "B", "B", "B", "B", "B", "B", "B", "B", "B", "B", "B", "B", "B", "B", "Nb", "Nb", "Nb", "Nb", "Nb", "Nb", "Nb", "Nb", "Nb", "Nb", "Nb", "Nb", "Nb", "Nb", "Nb", "Nb", "Nb", "Nb", "B", "B", "B", "B", "B", "B", "B", "B", "B", "B", "B", "B", "B", "B", "B", "B", "B", "B", "Nb", "Nb", "Nb", "Nb", "Nb", "Nb", "Nb", "Nb", "Nb", "Al", "Al", "Al", "Al", "Al", "Al", "Al", "Al", "Ni", "Ni", "Ni", "Ni", "Ni", "Ni", "Ni", "Ni", "Al", "Al", "Al", "Al", "Al", "Al", "Al", "Al", "Ni", "Ni", "Ni", "Ni", "Ni", "Ni", "Ni", "Ni", "Al", "Al", "Al", "Al", "Al", "Al", "Al", "Al", "Ni", "Ni", "Ni", "Ni", "Ni", "Ni", "Ni", "Ni", "Al", "Al", "Al", "Al", "Al", "Al", "Al", "Al", "Ni", "Ni", "Ni", "Ni", "Ni", "Ni", "Ni", "Ni"], "positions_angstrom": [[0.0, -3.955, 5.5], [-3.293, -3.955, 5.5], [-6.586, -3.955, 5.5], [0.0, -0.792, 5.5], [-3.293, -0.792, 5.5], [-6.586, -0.792, 5.5], [-6.586, -7.118, 5.5], [0.0, -7.118, 5.5], [-3.293, -7.118, 5.5], [-1.647, -5.536, 6.255], [-4.94, -5.536, 6.255], [1.646, -5.536, 6.255], [-1.647, -2.373, 6.255], [-4.94, -2.373, 6.255], [-8.233, -2.373, 6.255], [1.646, -8.698, 6.255], [-1.647, -8.698, 6.255], [-4.94, -8.698, 6.255], [-1.646, -3.954, 7.205], [-4.939, -3.954, 7.205], [-8.232, -3.954, 7.205], [-1.646, -0.791, 7.205], [-4.939, -0.791, 7.205], [-8.232, -0.791, 7.205], [1.647, -7.117, 7.205], [-1.646, -7.117, 7.205], [-4.939, -7.117, 7.205], [0.0, -5.535, 7.985], [-3.293, -5.535, 7.985], [-6.586, -5.535, 7.985], [0.0, -2.372, 7.985], [-3.293, -2.372, 7.985], [-6.586, -2.372, 7.985], [-6.586, -8.698, 7.985], [0.0, -8.698, 7.985], [-3.293, -8.698, 7.985], [-1.644, -3.963, 9.876], [-4.941, -3.973, 9.88], [-8.238, -3.96, 9.879], [-1.65, -0.778, 9.848], [-4.955, -0.802, 9.857], [-8.233, -0.798, 9.844], [1.648, -7.118, 9.854], [-1.652, -7.118, 9.869], [-4.944, -7.123, 9.887], [0.024, -5.54, 10.643], [-3.304, -5.546, 10.688], [-6.596, -5.546, 10.664], [-0.002, -2.373, 10.613], [-3.277, -2.38, 10.597], [-6.616, -2.39, 10.638], [-6.586, -8.696, 10.628], [-0.016, -8.698, 10.612], [-3.302, -8.708, 10.623], [-0.008, -3.955, 11.564], [-3.27, -3.973, 11.618], [-6.597, -3.973, 11.572], [0.011, -0.785, 11.518], [-3.306, -0.789, 11.539], [-6.608, -0.809, 11.57], [-6.601, -7.128, 11.563], [0.013, -7.13, 11.541], [-3.297, -7.131, 11.586], [-1.592, -5.584, 12.423], [-4.976, -5.544, 12.512], [1.635, -5.58, 12.486], [-1.655, -2.294, 12.366], [-4.93, -2.369, 12.327], [-8.28, -2.335, 12.448], [1.625, -8.727, 12.395], [-1.674, -8.723, 12.389], [-4.941, -8.76, 12.413], [-3.359, -7.762, 14.552], [-8.352, -7.715, 14.862], [-5.13, -10.185, 14.819], [-1.835, -12.6, 14.89], [-10.042, -10.282, 14.41], [-6.884, -12.632, 14.639], [-6.746, -5.426, 14.839], [-11.731, -5.421, 15.032], [-4.328, -5.574, 14.965], [-9.251, -5.379, 14.876], [-5.904, -7.769, 14.664], [-2.896, -10.415, 14.06], [-10.696, -7.587, 14.522], [-7.507, -10.106, 14.621], [-4.334, -12.634, 14.787], [-9.687, -13.262, 13.775], [-5.169, -6.68, 16.813], [-10.086, -6.67, 16.794], [-6.784, -9.001, 16.735], [-3.468, -11.329, 16.699], [-11.711, -9.017, 16.524], [-8.443, -11.373, 16.63], [-5.114, -13.721, 16.801], [-10.043, -13.692, 16.765], [-12.593, -6.701, 16.839], [-7.609, -6.625, 16.835], [-4.274, -8.988, 16.794], [-10.872, -11.316, 16.842], [-9.309, -9.078, 16.707], [-5.996, -11.367, 16.758], [-2.645, -13.708, 16.836], [-7.543, -13.71, 16.867], [-3.494, -7.81, 18.776], [-8.433, -7.81, 18.776], [-5.14, -10.182, 18.776], [-1.847, -12.554, 18.776], [-10.08, -10.182, 18.776], [-6.787, -12.554, 18.776], [-6.787, -5.438, 18.776], [-11.726, -5.438, 18.776], [-4.317, -5.438, 18.776], [-9.256, -5.438, 18.776], [-5.963, -7.81, 18.776], [-2.67, -10.182, 18.776], [-10.903, -7.81, 18.776], [-7.61, -10.182, 18.776], [-4.317, -12.554, 18.776], [-9.256, -12.554, 18.776], [-5.14, -6.624, 20.796], [-10.08, -6.624, 20.796], [-6.787, -8.996, 20.796], [-3.494, -11.368, 20.796], [-11.726, -8.996, 20.796], [-8.433, -11.368, 20.796], [-5.14, -13.74, 20.796], [-10.08, -13.74, 20.796], [-12.549, -6.624, 20.796], [-7.61, -6.624, 20.796], [-4.317, -8.996, 20.796], [-10.903, -11.368, 20.796], [-9.256, -8.996, 20.796], [-5.963, -11.368, 20.796], [-2.67, -13.74, 20.796], [-7.61, -13.74, 20.796]]}, "run_times": ["search of a film's placings with PET-MAD (136 atoms): 87 s on 16 vCPUs (Intel Xeon).", "r²SCAN+rVV10 relaxation of a slab, 5 runs (64 to 136 atoms): 61 to 722 s each on 16 vCPUs (AMD EPYC, Intel Xeon)."]}